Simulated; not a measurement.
{"formula": "Cr4O2SeS", "space_group": "Pm", "property": "orbital make-up of the electronic states", "method": {"name": "r²SCAN, with Löwdin's projections of the states", "program": "our DFT code", "known_error": "In our tests on 61 crystals, our DFT code and VASP agreed within 0.05 eV on a centre and 1 point on a share nine times in ten, but another choice of orbitals often changes a share by 10 to 60% of itself, and typically moves a centre by 0.1 eV, or by 0.3 for an early metal's d and 0.7 for a metal's p."}, "notes": ["Our DFT code projects the states on free atoms' orbitals, made orthogonal by Löwdin's method, and our own script averages over energy, so counts and shares are approximate.", "A shell's centre is the mean energy of the middle 80% of its filled states, over all its element's atoms, and its marks are the means around their 10% and 90% points. Its count includes its share of the bonds, so a formally empty shell has one too.", "What a shell has below the lowest energy that is counted, as in the 2s bands of N, O and F, is left out, so its count can be short.", "Energies are from the valence-band top, and states are counted down to −12 eV. A shell may have gaps between its marks, so its centre is a mean and needn't be a level. Weight in a distant band can pull a mark far out, and the centre too.", "The shares of the highest filled and the lowest empty state are means over any states that are degenerate with them. Those within 0.3 eV can differ, since a flatter band nearby can outweigh that state.", "The rest of the states lies in shells that aren't named, such as most elements' outer s, or in no orbital, as between the atoms. Most metals' empty p shells aren't projected on, so their neighbours' counts and shares take in part of that weight.", "These states are calculated without spin–orbit coupling, which would split Se 4p.", "The remaining notes are on the crystal's structure and ground state.", "r²SCAN can choose the wrong magnetic order, or give one to a crystal that really has none.", "r²SCAN puts the magnetic metals Cr, Fe and Co too low in energy beside many of their compounds, so this crystal's energy above the hull may be too high."], "caution": "The crystal's structure or ground state is in some doubt; see the notes after the results.", "values": {"filled_shells": {"Cr 3d": {"electrons_per_atom": 4.6, "centre_eV": -1.92, "lower_mark_eV": -5.4, "upper_mark_eV": -0.6}, "O 2p": {"electrons_per_atom": 5.1, "centre_eV": -5.45, "lower_mark_eV": -6.7, "upper_mark_eV": -2.8}, "Se 4p": {"electrons_per_atom": 4.8, "centre_eV": -4.12, "lower_mark_eV": -6.4, "upper_mark_eV": -1.5}, "S 3p": {"electrons_per_atom": 4.9, "centre_eV": -4.4, "lower_mark_eV": -6.4, "upper_mark_eV": -2.0}}, "shares_within_0.3_eV_of_the_valence_band_top_percent": {"Cr 3d": 70, "Se 4p": 10, "S 3p": 7, "O 2p": 4, "the rest": 8}, "shares_within_0.3_eV_of_the_conduction_band_bottom_percent": {"Cr 3d": 70, "O 2p": 6, "Se 4p": 3, "S 3p": 3, "the rest": 18}, "shares_of_the_highest_filled_state_percent": {"Cr 3d": 61, "Se 4p": 11, "S 3p": 10, "O 2p": 4, "the rest": 14}, "shares_of_the_lowest_empty_state_percent": {"Cr 3d": 73, "O 2p": 5, "S 3p": 2, "Se 4p": 2, "the rest": 19}}, "structure": {"cell": {"a": 3.296, "b": 6.18, "c": 5.973, "beta": 104.03}, "sites": [["Cr", "1a", 0, 0, 0], ["Cr", "1b", 0.3632, 0.5, 0.8458], ["Cr", "2c", 0.6787, 0.2546, 0.4116], ["O", "1a", 0.5979, 0, 0.2042], ["O", "1b", 0.7625, 0.5, 0.6315], ["Se", "1a", 0.3524, 0, 0.6696], ["S", "1b", 0.9935, 0.5, 0.16]], "relaxed_in": "r²SCAN", "starting_structure": "a calculated one from the Open Quantum Materials Database"}, "ground_state": {"method": "r²SCAN", "program": "our DFT code", "energy_above_hull_meV_per_atom": 161, "magnetic_order": "antiferromagnetic"}, "notes_on_the_results": {"notes": ["The remaining notes are on the crystal's structure and ground state.", "The crystal's relaxation began in space group Amm2 with 8 atoms in the primitive cell, and didn't keep that symmetry.", "Without a U, the gap in r²SCAN of a compound with moments on an open d shell can be several times too narrow."]}, "run_times": {"this_property": ["Our DFT code, r²SCAN single point with density of states (16 atoms, 5×5×5 k-mesh, 810-point k-mesh for the density of states, spin-polarised): 93 s on 16 vCPUs (AMD EPYC)."]}}